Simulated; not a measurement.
{"formula": "Ba2LaFe3O8", "space_group": "P4/mmm", "property": "magnetic ground state among collinear orders", "method": {"name": "r²SCAN+U (U = 2.5 eV on Fe)", "program": "dft", "known_error": "On oxides and halides with a U in our tests, it told rightly whether a magnet has a net moment or is an antiferromagnet in 158 of 184, missed measured ordered moments by 0.3 μB on average, and gave an order to 10 of 11 that really have none. Its competing phases and elements may have used any of our builds. Put on one zero, their energies agreed within 0.13 meV per atom in nine of ten, but about one magnetic run in fifty ended in another state."}, "notes": ["The moments are spins alone, and a site's is that within a sphere whose radius is about 0.4 of its atom's shortest bond.", "A label such as Fe1 counts that element's sites, in the structure's order.", "In our tests on oxides, the gap in r²SCAN with a U missed measured ones by 0.5 eV on average, and was about as often too wide as too narrow."], "caution": "Some of these results are doubtful; see the notes after them.", "structure": {"cell": {"a": 3.978, "c": 11.975}, "sites": [["Ba", "2g", 0, 0, 0.3411], ["La", "1a", 0, 0, 0], ["Fe", "1d", 0.5, 0.5, 0.5], ["Fe", "2h", 0.5, 0.5, 0.1685], ["O", "2e", 0, 0.5, 0.5], ["O", "2h", 0.5, 0.5, 0.3213], ["O", "4i", 0, 0.5, 0.1279]], "relaxed_in": "r²SCAN+U (U = 2.5 eV on Fe)", "starting_structure": "a guess, made by putting other elements into another crystal's structure, and relaxing or resizing it with learned potentials"}, "values": {"magnetic_order": "antiferromagnetic", "kind_of_order_is_decided_in_this_method": true, "net_moment_μB_per_formula_unit": 0.0, "site_moments_μB": {"Fe1": [3.88, -3.88], "Fe2": [3.67, -3.67], "O2": [0.18, -0.18]}, "list_of_orders": [{"order": "the ground state's order (spins opposed in all of the Fe1–Fe1 pairs at 3.98 Å, all of the Fe2–Fe2 pairs at 3.98 Å, all of the Fe1–Fe2 pairs at 4.00 Å and all of the Fe2–Fe2 pairs at 4.06 Å)", "energy_meV_per_magnetic_atom": -236}, {"order": "spins opposed in all of the Fe1–Fe1 pairs at 3.98 Å, all of the Fe2–Fe2 pairs at 3.98 Å, all of the Fe1–Fe2 pairs at 4.00 Å and none of the Fe2–Fe2 pairs at 4.06 Å", "energy_meV_per_magnetic_atom": -233}, {"order": "spins opposed in all of the Fe1–Fe1 pairs at 3.98 Å, all of the Fe2–Fe2 pairs at 3.98 Å, none of the Fe1–Fe2 pairs at 4.00 Å and all of the Fe2–Fe2 pairs at 4.06 Å", "energy_meV_per_magnetic_atom": -168}, {"order": "parallel spins", "energy_meV_per_magnetic_atom": 0}]}, "ground_state": {"method": "r²SCAN+U", "program": "dft", "energy_above_hull_meV_per_atom": 3}, "notes_on_the_results": {"notes": ["By their coarse meshes of k-points, the list's energies can be several meV off.", "Spins are opposed in all of the Fe1–Fe2 pairs at 3.97 Å and in all of the Fe1–Fe1 pairs at 3.98 Å. The spins form alternating (111) layers, 0.9 Å apart. The pairs that O bridges at over 140° are Fe–O–Fe at 3.98 Å (152 to 180°), all opposed.", "This is the lowest state found from 14 collinear starts. The list's distances and energies, per Fe, are from rougher runs with fewer k-points, on the structure relaxed from parallel spins. With the two compared states relaxed and with the full k-points, this state lies 242 meV per Fe below parallel spins. The list leaves out further states, from −168 up. In the list, the state at 0 is a metal."]}}